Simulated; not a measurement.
{"formula": "Ca4Al6O13", "space_group": "I-43m", "property": "phonon spectrum", "method": {"name": "harmonic phonons by finite displacements in r²SCAN", "program": "The DFT code for the forces and phonopy 4.13 for the interpolation, with our own scripts for the force constants and sums", "known_error": "In our tests of r²SCAN on insulators without moments, the highest optical frequency at Γ, without any longitudinal shift, was typically 1.3% from the measured one (91 crystals) and the entropy at 298 K 1.2% (62), with nine in ten within about 6 and 4%, but one soft polar mode was 30% too low."}, "notes": ["The force constants are from frozen waves at 5 distinct wavevectors, on a superlattice that is at least 17 Å across.", "The LO–TO splitting is from Born charges and ε∞ found by perturbation theory with r²SCAN.", "The optical frequencies at Γ are without the shift of the longitudinal modes.", "The sums over the modes are given whether or not the crystal survives to each temperature, and leave out anharmonicity and thermal expansion.", "An instability between the calculated wavevectors could be missed, as could a weak one to a uniform strain.", "The Debye temperature is that of a Debye spectrum with the same mean frequency, and can lie far from the usual one, which rests on the sound waves.", "The dispersion's lines are in the reciprocal axes of the conventional cell, and run from Γ up to the wave that doubles the primitive cell. A point with * is interpolated, which is least sure for the lowest branches, and can make a real mode imaginary. At ζ = 0 the longitudinal modes have their shift for that direction.", "The remaining notes are on the crystal's structure and ground state.", "The gap in r²SCAN is typically 20 to 30% too narrow, by our tests."], "caution": "The crystal's structure or ground state is in some doubt; see the notes after the results.", "structure": {"cell": {"a": 8.795}, "sites": [["Ca", "8c", 0.1538, 0.1538, 0.1538], ["Al", "12d", 0.25, 0.5, 0], ["O", "2a", 0, 0, 0], ["O", "24g", 0.1397, 0.1397, 0.4101]], "relaxed_in": "r²SCAN", "starting_structure": "a calculated one from the Materials Project"}, "values": {"has_imaginary_modes": false, "highest_frequency_cm-1": 907, "optical_frequencies_at_gamma_cm-1": [68, 68, 68, 121, 121, 121, 182, 190, 190, 190, 198, 198, 201, 201, 201, 222, 225, 225, 225, 262, 262, 281, 281, 281, 309, 309, 309, 316, 340, 340, 340, 390, 390, 390, 423, 423, 423, 445, 445, 445, 482, 482, 562, 571, 571, 571, 599, 599, 679, 679, 679, 718, 718, 718, 793, 815, 815, 815, 826, 826, 826, 852, 852, 868, 868, 868], "highest_longitudinal_frequency_at_gamma_cm-1": 907, "frequencies_at_zone_boundary_cm-1": {"N": [75, 81, 87, 89, 91, 122, 124, 140, 141, 153, 166, 167, 168, 169, 177, 188, 193, 208, 210, 220, 257, 262, 268, 276, 282, 283, 291, 298, 312, 327, 332, 340, 345, 357, 358, 373, 390, 394, 420, 424, 443, 449, 449, 486, 500, 555, 564, 575, 596, 616, 634, 657, 678, 678, 681, 729, 750, 803, 806, 813, 825, 827, 829, 837, 850, 872, 876, 885, 899], "H": [98, 98, 98, 108, 108, 108, 132, 132, 151, 151, 151, 153, 153, 153, 212, 212, 212, 227, 227, 227, 253, 253, 253, 268, 268, 268, 319, 319, 319, 337, 337, 337, 351, 351, 351, 365, 366, 366, 424, 424, 424, 445, 445, 445, 521, 554, 554, 624, 624, 624, 645, 645, 645, 698, 707, 707, 707, 811, 811, 811, 812, 827, 827, 827, 875, 875, 889, 889, 889]}, "dispersion_cm-1": {"(ζ, 0, 0)": {"ζ = 0": [0, 0, 0, 68, 68, 68, 121, 121, 131, 182, 190, 190, 190, 198, 198, 201, 201, 205, 222, 225, 225, 235, 262, 262, 281, 281, 281, 309, 309, 315, 316, 340, 340, 356, 390, 390, 390, 423, 423, 444, 445, 445, 464, 482, 482, 562, 571, 571, 571, 599, 599, 679, 679, 692, 718, 718, 733, 793, 815, 815, 826, 826, 826, 852, 852, 868, 868, 868, 907], "ζ = 1/2": [68, 68, 75, 103, 103, 106, 132, 134, 134, 152, 160, 170, 170, 182, 196, 196, 196, 211, 225, 225, 232, 239, 263, 276, 276, 279, 295, 322, 322, 322, 334, 336, 336, 349, 372, 372, 395, 411, 424, 424, 438, 443, 443, 461, 508, 556, 557, 594, 594, 614, 627, 661, 661, 690, 718, 718, 725, 800, 813, 813, 825, 827, 827, 830, 860, 877, 877, 877, 900], "ζ = 1": [98, 98, 98, 108, 108, 108, 132, 132, 151, 151, 151, 153, 153, 153, 212, 212, 212, 227, 227, 227, 253, 253, 253, 268, 268, 268, 319, 319, 319, 337, 337, 337, 351, 351, 351, 365, 366, 366, 424, 424, 424, 445, 445, 445, 521, 554, 554, 624, 624, 624, 645, 645, 645, 698, 707, 707, 707, 811, 811, 811, 812, 827, 827, 827, 875, 875, 889, 889, 889]}, "(ζ, ζ, 0)": {"ζ = 0": [0, 0, 0, 68, 68, 68, 121, 121, 131, 182, 190, 190, 190, 198, 198, 201, 201, 205, 222, 225, 225, 235, 262, 262, 281, 281, 281, 309, 309, 315, 316, 340, 340, 356, 390, 390, 390, 423, 423, 444, 445, 445, 464, 482, 482, 562, 571, 571, 571, 599, 599, 679, 679, 692, 718, 718, 733, 793, 815, 815, 826, 826, 826, 852, 852, 868, 868, 868, 907], "ζ = 1/4*": [45, 52, 77, 85, 89, 98, 117, 126, 136, 155, 170, 173, 181, 184, 186, 200, 200, 214, 215, 231, 231, 248, 266, 274, 281, 281, 284, 305, 316, 318, 330, 335, 339, 354, 378, 387, 388, 408, 423, 434, 444, 445, 456, 484, 492, 560, 565, 573, 582, 607, 616, 669, 675, 685, 704, 723, 742, 796, 812, 814, 825, 827, 827, 843, 851, 870, 872, 878, 903], "ζ = 1/2": [75, 81, 87, 89, 91, 122, 124, 140, 141, 153, 166, 167, 168, 169, 177, 188, 193, 208, 210, 220, 257, 262, 268, 276, 282, 283, 291, 298, 312, 327, 332, 340, 345, 357, 358, 373, 390, 394, 420, 424, 443, 449, 449, 486, 500, 555, 564, 575, 596, 616, 634, 657, 678, 678, 681, 729, 750, 803, 806, 813, 825, 827, 829, 837, 850, 872, 876, 885, 899]}, "(ζ, ζ, ζ)": {"ζ = 0": [0, 0, 0, 68, 68, 68, 121, 121, 131, 182, 190, 190, 190, 198, 198, 201, 201, 205, 222, 225, 225, 235, 262, 262, 281, 281, 281, 309, 309, 315, 316, 340, 340, 356, 390, 390, 390, 423, 423, 444, 445, 445, 464, 482, 482, 562, 571, 571, 571, 599, 599, 679, 679, 692, 718, 718, 733, 793, 815, 815, 826, 826, 826, 852, 852, 868, 868, 868, 907], "ζ = 1/2": [83, 83, 83, 93, 93, 119, 119, 119, 149, 149, 149, 150, 150, 188, 188, 188, 202, 228, 228, 228, 246, 274, 274, 274, 276, 286, 286, 306, 306, 306, 336, 336, 336, 369, 369, 369, 389, 389, 389, 424, 444, 444, 490, 490, 490, 561, 561, 561, 614, 614, 614, 679, 679, 682, 682, 682, 778, 806, 806, 806, 823, 829, 829, 849, 849, 849, 888, 888, 888], "ζ = 1": [98, 98, 98, 108, 108, 108, 132, 132, 151, 151, 151, 153, 153, 153, 212, 212, 212, 227, 227, 227, 253, 253, 253, 268, 268, 268, 319, 319, 319, 337, 337, 337, 351, 351, 351, 365, 366, 366, 424, 424, 424, 445, 445, 445, 521, 554, 554, 624, 624, 624, 645, 645, 645, 698, 707, 707, 707, 811, 811, 811, 812, 827, 827, 827, 875, 875, 889, 889, 889]}}, "density_of_states": {"bin_width_cm-1": 50, "percent_of_modes": [0, 6, 7, 10, 7, 8, 9, 7, 7, 3, 1, 5, 4, 5, 3, 1, 10, 7, 0]}, "mean_frequency_cm-1": 431, "mean_frequency_by_element_cm-1": {"Ca": 218, "Al": 491, "O": 468}, "debye_temperature_of_the_mean_frequency_K": 826, "widest_gap_cm-1": 33, "branch_groups": [{"branches": 45, "range_cm-1": [0, 521], "kinetic_energy_percent": {"O": 51, "Ca": 26, "Al": 22}}, {"branches": 12, "range_cm-1": [554, 778], "kinetic_energy_percent": {"O": 58, "Al": 41}}, {"branches": 12, "range_cm-1": [793, 907], "kinetic_energy_percent": {"O": 75, "Al": 25}}], "zero_point_energy_meV_per_atom": 80.1, "vibrational_free_energy_meV_per_atom": {"50 K": 80, "100 K": 79, "200 K": 71, "298 K": 57, "600 K": -20, "1000 K": -174}, "vibrational_entropy_J_per_K_mol_atoms": {"50 K": 1.0, "100 K": 4.0, "200 K": 10.8, "298 K": 16.9, "600 K": 31.0, "1000 K": 42.8}, "isochoric_heat_capacity_J_per_K_mol_atoms": {"50 K": 2.3, "100 K": 6.7, "200 K": 13.2, "298 K": 17.3, "600 K": 22.3, "1000 K": 23.9}, "isochoric_specific_heat_at_298_K_J_per_g_K": 0.751, "mean_on_site_force_constant_N_per_m": {"Ca": 140, "Al": 478, "O": 271}, "rms_displacement_along_one_axis_at_298_K_Å": {"Ca": 0.092, "Al": 0.079, "O": 0.101}, "rms_displacement_along_one_axis_at_0_K_Å": {"Ca": 0.05, "Al": 0.045, "O": 0.06}}, "ground_state": {"method": "r²SCAN", "program": "dft", "energy_above_hull_meV_per_atom": 38, "magnetic_order": "none"}, "notes_on_the_results": {"notes": ["The zone's boundary is listed only where a wave doubles the cell. The softest mode there has 46% of its kinetic energy on O, 38% on Al and 16% on Ca, and moves the atoms mostly across the wavevector.", "The remaining notes are on the crystal's structure and ground state.", "Learned potentials relaxed some other structures of this formula and put them higher, and DFT didn't calculate them, so one may still be lower."]}, "run_times": {"this_property": ["r²SCAN single point, 9 runs (23 atoms, 32 k-points): 15 to 18 s each on 4 vCPUs (AMD EPYC), summing to 2.5 min.", "r²SCAN single point, 38 runs: from 9 s (46 atoms, 16 k-points) to 64 s (92 atoms, 8 k-points) on 16 vCPUs, summing to 13 min.", "r²SCAN DFPT permittivity and Born charges with their ground state (23 atoms, 3×3×3 k-mesh, further k-points of its own for the field's response): 14 s on 16 vCPUs (AMD EPYC).", "phonopy, phonon spectrum and thermal properties from given force constants (23 atoms): 3 s on 4 vCPUs (AMD EPYC).", "phonopy, phonon density of states from given force constants (23 atoms): 2 s on 4 vCPUs (AMD EPYC).", "phonopy, phonon dispersion from given force constants (23 atoms): 2 s on 4 vCPUs (AMD EPYC).", "Together these used 3.6 vCPU-hours."]}}